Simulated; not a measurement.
{"formula": "Sr6Cu3N5", "space_group": "P4_2mc", "property": "band gap under pressure", "method": {"name": "r²SCAN, from cells of slightly less and more volume with the shape and atoms relaxed, at 0 K", "program": "dft", "known_error": "In our tests of r²SCAN on nine mostly stiff crystals without moments, the gap's dE/d ln V was on average 1.0 eV from the measured one and its dE/dP 7 meV per GPa, though a soft crystal's error per GPa can be many times that."}, "caution": "Some of these results are doubtful; see the notes after them.", "structure": {"cell": {"a": 8.632, "c": 7.325}, "sites": [["Sr", "2a", 0, 0, 0], ["Sr", "2c", 0, 0.5, 0.0213], ["Sr", "8f", 0.2662, 0.3039, 0.7071], ["Cu", "2b", 0.5, 0.5, 0.4689], ["Cu", "4d", 0.3597, 0, 0.9291], ["N", "2c", 0, 0.5, 0.6262], ["N", "4d", 0.2202, 0, 0.7373], ["N", "4e", 0.2877, 0.5, 0.9804]], "relaxed_in": "r²SCAN", "starting_structure": "a measured one from the Crystallography Open Database"}, "values": {"gap_slope_with_pressure_meV_per_GPa": 12.3, "gap_slope_with_log_volume_eV": -0.82, "least_direct_gap_slope_with_log_volume_eV": -0.99, "hydrostatic_bulk_modulus_GPa": 66.9}, "ground_state": {"method": "r²SCAN", "program": "dft", "energy_above_hull_meV_per_atom": 0, "band_gap_eV": 0.72, "magnetic_order": "none"}, "notes_on_the_results": {"notes": ["With 2% less and more volume (steps of 0.02 in ln V), and the shape and atoms relaxed, the pressure changes by +1.39 and −1.28 GPa, which is a bulk modulus of 66.9 GPa. Each 1% of volume changes a by 0.29% and c by 0.41%.", "The r²SCAN gap changes by +16 meV when squeezed and by −17 meV when stretched, so dE/d ln V is −0.82 eV and dE/dP is 12.3 meV per GPa.", "The least direct gap changes by +19 meV when squeezed and by −21 meV when stretched, so its dE/d ln V is −0.99 eV and its dE/dP is 14.8 meV per GPa.", "A slope of under 1 eV in the volume is within the method's error, so even its sign is unsure.", "The remaining notes are on the crystal's structure and ground state.", "At its size, the gap in r²SCAN is typically 20 to 40% too narrow, by our tests, and can be under half the real one."]}, "run_times": {"this_property": ["r²SCAN relaxation in a fixed cell, 5 runs (28 atoms, 72 k-points): from 37 s (3 steps) to 60 s (5 steps) on 16 vCPUs (AMD EPYC), summing to 3.8 min.", "r²SCAN single point with band energies, 3 runs (28 atoms, 54 k-points, bands at 26 k-points): 23 to 30 s each on 16 vCPUs (AMD EPYC), summing to 81 s.", "Together these used 82 vCPU-minutes."]}}